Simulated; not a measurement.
{"formula": "SrRhCuIn", "space_group": "R3m", "property": "electric field gradients and quadrupole couplings", "method": {"name": "r²SCAN", "program": "dft", "known_error": "In our tests on 74 crystals, 83 quadrupole couplings of various elements lay typically 10% from the measured ones, and within 25% four times in five, though small ones can be far off."}, "notes": ["The gradients are for atoms at rest. Vzz is the tensor's principal value of largest size. A coupling is the size of eQVzz/h, for the isotope's tabulated quadrupole moment Q (Stone, IAEA, INDC(NDS)-0833, 2021).", "Spin–orbit coupling is left out, which can move the gradients at and beside In. In our tests it moved some heavy elements' by next to nothing, and Bi's in Bi₂Se₃ by over half."], "caution": "Some of these results are doubtful; see the notes after them.", "values": {"sites": {"Sr": {"Vzz_1e21_V_per_m2": -8.32, "asymmetry": 0.0, "isotope": "87Sr", "quadrupole_coupling_size_MHz": 61.4, "highest_NQR_line_MHz": 10.2}, "Rh": {"Vzz_1e21_V_per_m2": 6.61, "asymmetry": 0.0}, "Cu": {"Vzz_1e21_V_per_m2": 6.35, "asymmetry": 0.0, "Vzz_axis": "along c (towards a neighbouring Sr)", "isotope": "63Cu", "quadrupole_coupling_size_MHz": 33.8, "highest_NQR_line_MHz": 16.9}, "In": {"Vzz_1e21_V_per_m2": 22.5, "asymmetry": 0.0, "isotope": "115In", "quadrupole_coupling_size_MHz": 420, "highest_NQR_line_MHz": 70.0}}}, "structure": {"cell": {"a": 4.537, "c": 15.806}, "sites": [["Sr", "3a", 0, 0, 0], ["Rh", "3a", 0, 0, 0.1892], ["Cu", "3a", 0, 0, 0.8124], ["In", "3a", 0, 0, 0.5068]], "relaxed_in": "r²SCAN", "starting_structure": "a calculated one from the Alexandria database"}, "ground_state": {"method": "r²SCAN", "program": "dft", "energy_above_hull_meV_per_atom": 67, "magnetic_order": "none"}, "notes_on_the_results": {"notes": ["By Löwdin's projections, Cu's d orbitals hold 9.75 electrons, and dxy + dx²−y² − (dxz + dyz)/2 − dz² is −0.05, with z along the axis of Vzz. These counts move charge from anions to cations, so they compare only between sites with like neighbours, and to about 0.03 electron. A positive imbalance makes Vzz more positive, but uneven p orbitals, which aren't counted, often outweigh it.", "At Sr, Rh and In, a coarser mesh of k-points may change the gradient by up to a quarter, or by 0.04 × 10²¹ V/m² where it is small."]}, "run_times": {"this_property": ["r²SCAN single point with electric field gradients, 2 runs (4 atoms): 16 s (5,324 k-points) and 36 s (12,348 k-points) on 16 vCPUs (AMD EPYC).", "r²SCAN single point (4 atoms, 2,560 k-points): 46 s on 4 vCPUs (AMD EPYC).", "Together these used 17 vCPU-minutes."]}}